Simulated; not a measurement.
{"formula": "YMgNi", "space_group": "Pmma", "property": "Bader charges", "method": {"name": "r²SCAN, with Bader's analysis of the density", "program": "our DFT code", "known_error": "In our tests on over 100 crystals, our DFT code's and VASP's mean charges of an element differed by 0.01 e in the median, and by about 0.3 e at most, in perchlorates, where our DFT code's match a calculation with all the electrons."}, "notes": ["Sites are numbered by element in the order of the structure's list, and are given only where an element's atoms differ by 0.05 e or more.", "A Bader charge is not an oxidation state: in a salt it's usually smaller, and in an alloy it also counts how the atoms share the space.", "Our own script averages the atoms' charges, and gives any maximum of the density on a bond between two like atoms of a non-metal or metalloid to those atoms.", "Electrons between the atoms, as in an electride, count as an atom's unless the density has a maximum there."], "structure": {"cell": {"a": 12.595, "b": 3.92, "c": 7.436}, "sites": [["Y", "2e", 0.25, 0, 0.1416], ["Y", "4i", 0.0444, 0, 0.7726], ["Mg", "2f", 0.25, 0.5, 0.7963], ["Mg", "4j", 0.1288, 0.5, 0.4322], ["Ni", "2e", 0.25, 0, 0.5608], ["Ni", "4j", 0.0888, 0.5, 0.0551]], "relaxed_in": "r²SCAN", "starting_structure": "a calculated one from the Alexandria database"}, "values": {"mean_charges_e": {"Y": 1.46, "Mg": 1.05, "Ni": -2.51}, "charges_of_unlike_sites_e": {"Mg1": 1.32, "Mg2": 0.92, "Ni1": -3.31, "Ni2": -2.11}, "mean_basin_volumes_Å3": {"Y": 17.9, "Mg": 11.1, "Ni": 32.2}}, "ground_state": {"method": "r²SCAN", "program": "our DFT code", "energy_above_hull_meV_per_atom": 23, "magnetic_order": "none"}, "notes_on_the_results": {"notes": ["The remaining notes are on the crystal's structure and ground state.", "The crystal lies 23 meV per atom above another structure of this formula, one built by analogy in space group Cmcm."]}, "run_times": {"this_property": ["Our DFT code, r²SCAN single point with Bader charges (18 atoms, 240 k-points): 29 s on 16 vCPUs (Intel Xeon)."]}}